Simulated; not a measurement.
{"formula": "Ti4N", "space_group": "Cmmm", "property": "plasma frequency and Fermi velocity", "method": {"name": "r²SCAN", "program": "The DFT code and BoltzTraP2 26.3.1", "known_error": "In our tests on 28 metals, its plasma frequencies missed the measured ones by 13% in the median and were mostly too high, most of all in the magnets Fe and FeSn, at 1.7 and 2.6 times the measured."}, "notes": ["BoltzTraP2 interpolated the bands from 1127 irreducible k-points. The sums over the Fermi surface are at 300 K, without spin–orbit coupling. The plasma frequency is Drude's, unscreened. All electrons are taken to have one mean free path λ, which isn't calculated. Correlations that make electrons heavier are left out."], "values": {"plasma_frequency_eV": 2.72, "rms_fermi_velocity_1e5_m_per_s": 2.87, "resistivity_times_mean_free_path_1e-16_ohm_m2": 19.8, "lowest_plasma_frequency_eV": 2.21, "highest_plasma_frequency_eV": 3.45, "resistivity_times_mean_free_path_along_best_axis_1e-16_ohm_m2": 12.4, "resistivity_times_mean_free_path_along_worst_axis_1e-16_ohm_m2": 29.7}, "structure": {"cell": {"a": 6.972, "b": 6.928, "c": 3.018}, "sites": [["Ti", "4g", 0.2963, 0, 0], ["Ti", "4j", 0, 0.203, 0.5], ["N", "2c", 0.5, 0, 0.5]], "relaxed_in": "r²SCAN", "starting_structure": "a calculated one from the Alexandria database"}, "ground_state": {"method": "r²SCAN", "program": "dft", "energy_above_hull_meV_per_atom": 32, "magnetic_order": "none"}, "notes_on_the_results": {"notes": ["The plasma frequency is 3.45 eV along c, 2.30 along a and 2.21 along b, with a root mean square of 2.72. On their own k-mesh, these sums have 0.50 states per eV and atom at the Fermi level.", "The resistivity times λ is 12.4 × 10⁻¹⁶ Ω m² along c, 26.8 along a and 29.7 along b, with a harmonic mean of 19.8."]}, "run_times": {"this_property": ["r²SCAN single point with band energies, 5 runs (5 atoms, 576 k-points): from 8 s (bands at 173 k-points) to 27 s (bands at 1,127 k-points) on 4 vCPUs, summing to 86 s.", "BoltzTraP2, band interpolation and Boltzmann transport, 3 runs (5 atoms, 6 bands): from 4 s (173 irreducible k-points) to 10 s (1,127 irreducible k-points) on 4 vCPUs (AMD EPYC), summing to 19 s.", "Together these used 7.0 vCPU-minutes."]}}